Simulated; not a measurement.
{"formula": "Ag5(PO4)F2", "space_group": "Amm2", "property": "spin–orbit splittings at the band edges", "method": {"name": "r²SCAN with spin–orbit coupling", "program": "dft", "known_error": "In our tests on 11 semiconductors with no atom heavier than tellurium, r²SCAN's split-off energies were typically 5% under the measured ones (in Carrier and Wei, arXiv:cond-mat/0403409), while its gaps are usually too narrow, and its spin splittings have had only one test against measurement (Sakano et al., arXiv:1205.3005)."}, "notes": ["The bands, and so the gap, were made self-consistent with spin–orbit coupling, with no atom moved.", "Coordinates of k are in the reciprocal axes of the conventional cell.", "The remaining notes are on the crystal's structure and ground state.", "r²SCAN puts Cu's and Ag's filled d levels too high, so such a compound's gap is typically 0.8 to 1.5 eV too narrow, and can close."], "caution": "The crystal's structure or ground state is in some doubt; see the notes after the results.", "structure": {"cell": {"a": 6.813, "b": 8.849, "c": 5.519}, "sites": [["Ag", "2a", 0, 0, 0], ["Ag", "8f", 0.2594, 0.1649, 0.3934], ["P", "2b", 0.5, 0, 0.8863], ["O", "4c", 0.3182, 0, 0.0546], ["O", "4e", 0.5, 0.1438, 0.7273], ["F", "4d", 0, 0.1886, 0.6669]], "relaxed_in": "r²SCAN", "starting_structure": "a calculated one, made by putting other elements into a structure from the Materials Project or the Crystallography Open Database and relaxing it with the learned potential PET-OMat"}, "values": {"r²SCAN_gap_without_the_coupling_eV": 0.38, "r²SCAN_gap_with_the_coupling_eV": 0.37, "valence_top_at": "near k = (0.5, 0.04, 0.6)", "conduction_bottom_at": "Γ", "valence_spin_splitting_meV": 0, "conduction_spin_splitting_meV": 0, "conduction_spin_splitting_coefficient_α_eV_Å": "under 0.05"}, "ground_state": {"method": "r²SCAN", "program": "dft", "energy_above_hull_meV_per_atom": 22, "magnetic_order": "none"}, "notes_on_the_results": {"notes": ["Without the coupling, neither edge is a threefold level that lies clear of the other bands, so no split-off energy is given.", "Spins at the valence edge: the band's two branches lie within 1 meV of each other. The edge is a valley away from the k-points at which time reversal makes them meet, so it has no linear coefficient.", "Spins at the conduction edge: the band's two branches lie within 1 meV of each other. Near Γ they have no splitting that is linear in k, or one with a coefficient under 0.05 eV Å. The fit gives about 0.016, which is too small to be resolved here.", "The remaining notes are on the crystal's structure and ground state.", "The crystal's relaxation moved far from the starting structure."]}, "run_times": {"this_property": ["r²SCAN+SOC single point with band energies (12 atoms, 96 k-points, with a search for the band edges over many further k-points): 35 s on 16 vCPUs (AMD EPYC)."]}}